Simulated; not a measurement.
{"formula": "Sr3Sc2TeO9", "space_group": "P-3m1", "property": "Seebeck coefficient against doping and temperature", "of": {"carriers": "electrons"}, "method": {"name": "Boltzmann equation at a constant relaxation time, on HSE06's bands with spin–orbit coupling, as our own script fitted them to its levels and r²SCAN's", "program": "The DFT code and BoltzTraP2 26.3.1", "known_error": "In our only tests with gaps over 1 eV in r²SCAN, on three oxides and TiCoSb, whose gaps reach 2.2 eV, it fell short of all 14 measured coefficients, typically by a third."}, "notes": ["BoltzTraP2 interpolated the bands from 56 k-points that symmetry leaves distinct, and misses further points near the edges by about 2 meV.", "Each mass is that of one parabolic band with as many electrons and the same conductivity or Seebeck coefficient.", "The values without an axis are for grains of all orientations side by side.", "While one sign of carrier conducts, the coefficient depends on how the relaxation time changes with energy, and not on its length. The second set of values has scattering in proportion to the density of states, which in doped crystals missed measurements by more, nearly always falling short, and sometimes had the wrong sign.", "Doping only moves the Fermi level in the static crystal's bands, which is crude at 10²¹ per cm³. Phonon drag and polarons are left out, and whether the crystal can be so doped or so heated isn't calculated.", "The remaining notes are on the crystal's structure and ground state.", "The gap in r²SCAN is typically 20 to 30% too narrow, by our tests."], "caution": "Some of these results are doubtful; see the notes after them.", "values": {"net_doping_per_cm3": [1e+18, 1e+19, 1e+20, 1e+21], "seebeck_coefficient_microvolt_per_K": {"300 K": [-446, -253, -106, -90], "600 K": [-601, -406, -233, -122], "900 K": [-697, -499, -308, -142]}, "seebeck_coefficient_with_scattering_by_density_of_states_microvolt_per_K": {"300 K": [-382, -192, -38, 62], "600 K": [-495, -299, -116, 27], "900 K": [-582, -384, -191, -19]}, "seebeck_coefficient_by_axis_microvolt_per_K": {"a": {"300 K": [-445, -253, -105, -89], "600 K": [-600, -404, -231, -120], "900 K": [-695, -497, -306, -141]}, "c": {"300 K": [-446, -254, -107, -94], "600 K": [-605, -409, -237, -125], "900 K": [-701, -503, -312, -146]}}, "conductivity_over_relaxation_time_1e18_per_ohm_m_s": {"300 K": [0.037, 0.36, 3.0, 15], "600 K": [0.022, 0.22, 1.9, 11], "900 K": [0.013, 0.13, 1.2, 8.5]}, "conductivity_over_relaxation_time_by_axis_1e18_per_ohm_m_s": {"a": {"300 K": [0.038, 0.37, 3.1, 15], "600 K": [0.023, 0.23, 2.0, 12], "900 K": [0.013, 0.13, 1.2, 8.6]}, "c": {"300 K": [0.034, 0.33, 2.7, 14], "600 K": [0.021, 0.2, 1.8, 11], "900 K": [0.012, 0.12, 1.1, 8.2]}}, "fermi_level_above_the_conduction_band_bottom_eV": {"300 K": [-0.07, 0.0, 0.09, 0.22], "600 K": [-0.22, -0.1, 0.03, 0.18], "900 K": [-0.43, -0.25, -0.07, 0.13]}, "conductivity_mass_in_electron_masses": {"300 K": [0.77, 0.78, 0.95, 1.9], "600 K": [1.3, 1.3, 1.5, 2.5], "900 K": [2.2, 2.2, 2.4, 3.3]}, "seebeck_mass_in_electron_masses": {"300 K": [0.69, 0.7, 0.83, 3.2], "600 K": [1.2, 1.2, 1.4, 2.3], "900 K": [1.6, 1.6, 1.7, 1.9]}, "highest_power_factor_over_relaxation_time_1e10_W_per_m_K2_s": {"300 K": 12, "600 K": 17, "900 K": 18}, "doping_at_that_power_factor_per_cm3": {"300 K": 1e+21, "600 K": 8e+20, "900 K": 6e+20}, "seebeck_coefficient_at_that_power_factor_microvolt_per_K": {"300 K": -90, "600 K": -131, "900 K": -174}, "with_a_coefficient_of_at_least_100_microvolt_per_K": {"highest_power_factor_over_relaxation_time_1e10_W_per_m_K2_s": {"300 K": 3.4}, "doping_at_that_power_factor_per_cm3": {"300 K": 1e+20}, "seebeck_coefficient_at_that_power_factor_microvolt_per_K": {"300 K": -100}}, "gap_of_these_bands_eV": 5.09}, "structure": {"cell": {"a": 5.71, "c": 7.01}, "sites": [["Sr", "1a", 0, 0, 0], ["Sr", "2d", "1/3", "2/3", 0.3109], ["Sc", "2d", "1/3", "2/3", 0.8385], ["Te", "1b", 0, 0, 0.5], ["O", "3e", 0.5, 0, 0], ["O", "6i", 0.1582, 0.8418, 0.6572]], "relaxed_in": "r²SCAN", "starting_structure": "a guess, made by putting other elements into another crystal's structure, and relaxing or resizing it with learned potentials"}, "ground_state": {"method": "r²SCAN", "program": "dft", "energy_above_hull_meV_per_atom": 0, "magnetic_order": "none"}, "notes_on_the_results": {"notes": ["The bands are r²SCAN's, corrected by a fit to HSE06's own levels at 37 k-points. Near the edges the fit misses a point that is left out of it by about 2 meV, on average.", "The bands have a gap of 5.09 eV, against a gap of 4.13 eV in r²SCAN with spin–orbit coupling.", "Within 0.3 eV of their bottom, the conduction bands have minima at Γ (one valley), at K (2 valleys, 0.20 eV higher) and at a point near k = (0, 0.29, 0.3) (6 valleys, 0.21 eV higher). Here k is in the reciprocal axes of the conventional cell. Valleys with a barrier of under 15 meV between them count as one.", "The highest power factor is sought among the dopings of 10¹⁷ to 10²¹ per cm³ that give the coefficient the carriers' own sign, and leave the Fermi level within 0.5 eV of the gap. At 300 K it is still rising at one of those limits. At 300 K its coefficient is under 100 μV/K in size, so the carriers' own conduction of heat would leave a poor thermoelectric."]}, "run_times": {"this_property": ["r²SCAN+SOC single point with band energies, 3 runs (15 atoms, 4×4×4 k-mesh): from 20 s (bands at 31 k-points) to 25 s (bands at 74 k-points) on 16 vCPUs, summing to 66 s.", "Gaussian-process model of a hybrid's correction to the bands, 3 runs: 1 s each on 4 vCPUs (AMD EPYC), summing to 3 s.", "HSE06+SOC single point with band energies, 2 runs (15 atoms, 18 k-points, light settings): 79 s (bands at 13 k-points) and 1.7 min (bands at 18 k-points) on 16 vCPUs (AMD EPYC).", "BoltzTraP2, band interpolation and Boltzmann transport (15 atoms, 11 bands, 56 irreducible k-points): 5 s on 4 vCPUs (AMD EPYC).", "BoltzTraP2, band interpolation and search for valleys (15 atoms, 11 bands, 56 irreducible k-points): 2 s on 4 vCPUs (AMD EPYC).", "Together these used 66 vCPU-minutes."]}}